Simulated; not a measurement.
{"material": "amorphous SiO₂/largely crystalline HfO₂ with an oxide layer of 75% Ba and 25% Ag", "family": "dipole layers between amorphous silica and largely crystalline hafnia", "design": {"dopant": "Ba", "codopant": "Ag", "share": 25}, "added_cations_1e14_per_cm2": {"Ag": 1.81, "Ba": 5.44}, "method": "Learned potentials made this structure. NEP89 quenched the two films, and PET-MAD relaxed them, and then, with every mass set to 25 u, melted the middle of the stack at 5000 K, held it at 3200 K for 4.5 ps, cooled it to 1400 K in 9 ps and then to 100 K, and relaxed it. r²SCAN at 500 eV (PAW, Γ point, dipole correction) then relaxed it for up to 12 steps, towards 0.12 eV/Å. Atoms tagged 0 stayed where the potentials put them, and those tagged 2 moved as one body. The undoped stacks' and crystalline oxides' values were calculated beforehand in the DFT code, with the same PAW files. A threshold shift is the vacuum step of a blank, which is the same stack with a layer of HfO₂, less this stack's.", "check_against_measurements": "This method missed its check: for six elements, differences between mean shifts were 0.32 V off, where 0.25 was allowed and predicting no change gives 0.44. That supports a large change's direction, and not its size. The other quantities are unchecked. No measured shift was compared for Ag. No measured shift was compared for Ba.", "limits": "There is no silicon channel, gate metal or fixed charge, and the layer was put at the interface by hand. The potentials have no explicit long-range electrostatics. PET-MAD's energies favour large dipoles more than r²SCAN's do, so it probably exaggerates differences between layers. The slab's free faces can set its gap. The melt's height is fixed by an assumed volume for each oxide, which the added thickness mostly repeats.", "note": "This is one small glass. Its step scatters from glass to glass by 0.6 to 1.2 V, depending on the layer, so only the mean of many is a prediction. A state's shares are as the DFT code divides it among the atoms, and another division would give other shares.", "zero_of_the_shifts": "The blank only adds HfO₂ to HfO₂, which should shift nothing, yet its vacuum step lies 0.26 ± 0.05 V from that of the stack with no layer, for an unknown cause. So the zero of these shifts is unsure by about that much, and those from the blank were mostly more negative than the measured ones.", "threshold_shift_of_all_cells_V": {"mean": -1.365, "standard_error": 0.095, "cells": 126, "mean_from_the_stack_with_no_layer": -1.102}, "r2SCAN": {"vacuum_step_hafnia_less_silica_eV": -0.403, "slab_gap_eV": 3.49, "highest_filled_state_shares": {"Si": 0.03, "O": 0.5, "Hf": 0.0, "Ag": 0.46, "Ba": 0.0}, "lowest_empty_state_shares": {"Si": 0.07, "O": 0.53, "Hf": 0.05, "Ag": 0.17, "Ba": 0.17}, "threshold_shift_V": -1.137, "largest_force_left_eV_per_angstrom": 0.109, "dopants": {"Ag": {"effective_coordination_number": 2.52, "oxygen_bond_angstrom": 2.155, "share_of_its_oxygens_on_Si": 0.8, "share_of_its_oxygens_on_Hf": 0.2}, "Ba": {"effective_coordination_number": 5.48, "oxygen_bond_angstrom": 2.752, "share_of_its_oxygens_on_Si": 0.59, "share_of_its_oxygens_on_Hf": 0.5}}, "Si_O_Si_bridges": 42, "oxygens_on_one_Si": 12, "O_O_bonds": 0}, "structure_from_the_learned_potentials": {"cell_angstrom": [10.5, 10.5, 30.0], "elements": "Si O Si O O O O Si Si Si O Si Si O O O O O Si O O O Si Si O O Si O O Si Si O Si O O O O O Si O O Si O O O O O Si Si O O O O Si Si O O O O O O Si Si O O O O Si O Si O O O Hf Hf O Hf Hf O Hf Hf O O O O O O O O O Hf Hf Hf O O O O O O O Hf Hf Hf Hf O O O O Hf O O O Hf O O Hf O O O O O Hf O O O O O Hf O O O O Hf O Hf Hf Hf Hf O O O O O Hf O O Ag Ba O Ag O O O Ba O Ba Ba Ba Ba", "tags": "111110010000110110011101010101100001001110000101001011000001110010111011222111211211211111222111121211121212111112122212112122121112111112111221111111111111111", "positions_angstrom": [[7.928, 6.231, 10.024], [6.139, 0.947, 15.761], [2.144, 4.745, 11.787], [2.169, 3.114, 11.647], [7.143, 0.27, 9.972], [4.228, 0.771, 6.192], [3.615, 0.023, 8.547], [0.034, 5.104, 9.721], [8.544, 1.323, 6.308], [1.654, 8.799, 6.812], [7.317, 7.693, 6.289], [6.32, 3.353, 6.344], [7.498, 5.473, 12.943], [6.864, 3.046, 10.359], [10.498, 6.438, 8.733], [6.974, 5.854, 11.388], [7.338, 3.792, 12.961], [3.289, 8.769, 6.643], [4.272, 9.977, 7.162], [8.95, 4.865, 9.943], [0.22, 0.094, 12.647], [9.016, 5.807, 13.33], [1.027, 1.058, 6.024], [5.627, 3.139, 9.31], [3.034, 5.487, 8.209], [4.266, 2.444, 9.932], [7.544, 6.204, 6.932], [8.73, 7.5, 10.505], [8.376, 9.32, 8.172], [3.042, 1.963, 10.902], [7.414, 2.648, 11.82], [3.107, 3.1, 7.318], [0.102, 6.146, 7.154], [7.594, 2.522, 5.76], [7.888, 10.376, 5.892], [6.474, 1.41, 12.287], [9.104, 5.886, 6.625], [1.35, 9.315, 8.354], [9.494, 0.524, 11.764], [9.747, 0.197, 10.16], [0.757, 5.416, 11.15], [2.081, 4.222, 7.854], [1.308, 1.248, 7.629], [0.946, 4.78, 6.846], [2.177, 1.953, 5.245], [8.97, 2.089, 11.859], [8.712, 1.345, 7.952], [6.779, 10.482, 11.545], [7.343, 9.203, 6.892], [6.665, 4.953, 6.352], [3.67, 1.065, 12.061], [1.139, 9.95, 5.765], [5.473, 9.577, 11.828], [4.093, 5.726, 9.424], [8.544, 0.18, 9.076], [5.803, 9.532, 7.284], [6.145, 2.661, 7.823], [0.892, 7.412, 6.504], [7.179, 6.339, 8.511], [6.413, 5.975, 14.039], [1.06, 3.935, 9.135], [7.713, 0.749, 16.227], [2.012, 0.276, 8.74], [4.918, 3.121, 5.507], [3.386, 5.215, 10.845], [10.025, 1.533, 5.663], [1.934, 1.033, 10.141], [3.995, 10.057, 12.532], [5.288, 4.689, 9.157], [3.613, 2.255, 6.018], [4.552, 7.195, 9.734], [8.22, 10.027, 12.19], [2.164, 9.607, 22.906], [9.17, 7.935, 24.036], [0.431, 5.499, 22.428], [0.429, 6.211, 20.504], [9.171, 2.593, 21.78], [9.214, 2.657, 17.876], [9.18, 4.509, 22.933], [3.774, 5.129, 18.688], [5.731, 7.752, 20.192], [7.421, 6.69, 24.164], [7.53, 3.96, 17.376], [7.557, 1.035, 21.632], [5.668, 1.543, 23.61], [0.471, 8.817, 20.748], [3.881, 6.219, 20.49], [5.29, 3.984, 19.37], [2.064, 4.111, 19.109], [4.218, 8.973, 16.598], [3.911, 0.208, 23.443], [7.412, 0.207, 23.455], [5.668, 7.944, 24.03], [3.588, 3.963, 17.036], [3.9, 3.523, 21.497], [0.41, 1.297, 17.872], [3.896, 1.193, 17.858], [3.923, 9.13, 24.746], [7.484, 8.783, 20.625], [9.171, 1.539, 23.626], [0.487, 0.28, 19.751], [2.242, 2.442, 17.744], [4.012, 0.191, 19.641], [3.931, 5.502, 22.426], [2.166, 6.668, 18.477], [2.17, 1.543, 23.608], [3.977, 8.781, 20.553], [2.159, 7.036, 22.229], [7.073, 4.733, 19.164], [3.85, 0.97, 21.595], [9.188, 1.738, 19.816], [5.757, 6.436, 18.51], [2.16, 2.585, 21.804], [5.681, 4.516, 22.923], [9.24, 4.29, 19.19], [0.41, 0.205, 23.453], [5.661, 7.035, 22.224], [3.92, 6.688, 24.167], [0.302, 3.864, 17.072], [0.416, 9.125, 24.755], [7.714, 1.085, 17.849], [7.424, 0.184, 19.703], [7.41, 9.128, 24.755], [2.09, 9.629, 19.05], [2.18, 4.513, 22.925], [0.421, 6.684, 24.173], [7.387, 3.634, 21.156], [7.436, 5.5, 22.426], [0.419, 3.554, 21.437], [5.796, 9.515, 18.971], [2.209, 1.634, 19.783], [5.67, 9.608, 22.894], [4.2, 0.249, 16.015], [9.3, 9.675, 19.097], [0.4, 5.347, 18.641], [9.289, 7.824, 20.226], [5.626, 2.541, 21.713], [2.167, 7.939, 24.035], [5.722, 1.364, 20.008], [7.49, 6.256, 20.465], [0.406, 1.047, 21.627], [9.174, 7.032, 22.228], [9.164, 9.603, 22.909], [2.204, 7.798, 20.215], [2.922, 8.933, 12.146], [2.228, 5.284, 13.264], [2.705, 8.354, 10.01], [10.372, 7.823, 12.246], [8.712, 1.987, 15.779], [1.372, 0.792, 14.197], [4.23, 10.096, 14.097], [2.445, 1.408, 15.826], [9.712, 7.029, 18.334], [5.789, 3.606, 15.603], [8.253, 9.755, 15.972], [0.128, 9.111, 16.885], [10.34, 3.821, 14.435], [6.414, 7.914, 16.395], [4.57, 6.93, 12.476]]}, "structure_after_r2SCAN": {"cell_angstrom": [10.5, 10.5, 30.0], "elements": "Si O Si O O O O Si Si Si O Si Si O O O O O Si O O O Si Si O O Si O O Si Si O Si O O O O O Si O O Si O O O O O Si Si O O O O Si Si O O O O O O Si Si O O O O Si O Si O O O Hf Hf O Hf Hf O Hf Hf O O O O O O O O O Hf Hf Hf O O O O O O O Hf Hf Hf Hf O O O O Hf O O O Hf O O Hf O O O O O Hf O O O O O Hf O O O O Hf O Hf Hf Hf Hf O O O O O Hf O O Ag Ba O Ag O O O Ba O Ba Ba Ba Ba", "tags": "111110010000110110011101010101100001001110000101001011000001110010111011222111211211211111222111121211121212111112122212112122121112111112111221111111111111111", "positions_angstrom": [[7.925, 6.189, 10.02], [6.982, -0.107, 15.324], [2.14, 4.748, 11.774], [2.201, 3.107, 11.695], [7.147, 0.363, 9.893], [4.228, 0.771, 6.192], [3.615, 0.023, 8.547], [0.028, 5.091, 9.708], [8.544, 1.323, 6.308], [1.654, 8.799, 6.812], [7.317, 7.693, 6.289], [6.32, 3.353, 6.344], [7.518, 5.369, 12.899], [6.856, 3.034, 10.355], [10.498, 6.438, 8.733], [6.99, 5.76, 11.362], [7.351, 3.69, 12.955], [3.289, 8.769, 6.643], [4.272, 9.977, 7.162], [8.95, 4.823, 9.892], [0.169, 0.04, 12.642], [9.037, 5.688, 13.308], [1.027, 1.058, 6.024], [5.616, 3.124, 9.316], [3.034, 5.487, 8.209], [4.276, 2.412, 9.975], [7.544, 6.204, 6.932], [8.738, 7.444, 10.517], [8.376, 9.32, 8.172], [3.045, 1.931, 10.938], [7.391, 2.57, 11.792], [3.107, 3.1, 7.318], [0.102, 6.146, 7.154], [7.594, 2.522, 5.76], [7.888, 10.376, 5.892], [6.435, 1.335, 12.248], [9.104, 5.886, 6.625], [1.35, 9.315, 8.354], [9.46, 0.448, 11.744], [9.752, 0.153, 10.144], [0.736, 5.379, 11.147], [2.081, 4.222, 7.854], [1.308, 1.248, 7.629], [0.946, 4.78, 6.846], [2.177, 1.953, 5.245], [8.942, 2.015, 11.83], [8.712, 1.345, 7.952], [6.73, 10.446, 11.41], [7.343, 9.203, 6.892], [6.665, 4.953, 6.352], [3.629, 0.974, 12.09], [1.139, 9.95, 5.765], [5.387, 9.571, 11.349], [4.098, 5.734, 9.438], [8.544, 0.18, 9.076], [5.803, 9.532, 7.284], [6.145, 2.661, 7.823], [0.892, 7.412, 6.504], [7.179, 6.339, 8.511], [6.475, 5.91, 13.988], [1.066, 3.926, 9.132], [8.604, -0.05, 15.706], [2.012, 0.276, 8.74], [4.918, 3.121, 5.507], [3.384, 5.227, 10.86], [10.025, 1.533, 5.663], [1.933, 1.039, 10.139], [4.001, 9.897, 12.236], [5.266, 4.667, 9.162], [3.613, 2.255, 6.018], [4.563, 7.2, 9.716], [8.148, 9.956, 12.09], [3.061, 8.909, 22.406], [10.067, 7.238, 23.536], [1.328, 4.801, 21.928], [1.309, 5.519, 20.019], [10.055, 1.912, 21.285], [10.079, 1.913, 17.408], [10.077, 3.812, 22.434], [4.542, 4.431, 18.191], [6.611, 7.092, 19.712], [8.318, 5.993, 23.664], [8.595, 3.462, 16.777], [8.408, 0.37, 21.151], [6.566, 0.846, 23.111], [1.355, 8.116, 20.255], [4.793, 5.529, 19.968], [6.239, 3.319, 18.41], [2.919, 3.426, 18.734], [4.802, 8.171, 16.032], [4.808, -0.49, 22.943], [8.31, -0.49, 22.955], [6.565, 7.246, 23.53], [4.206, 3.314, 16.525], [4.829, 2.861, 20.894], [1.208, 0.561, 17.413], [4.798, 0.569, 17.357], [4.82, 8.432, 24.246], [8.347, 8.121, 20.152], [10.068, 0.842, 23.126], [1.334, -0.442, 19.279], [3.013, 1.737, 17.245], [4.898, -0.454, 19.152], [4.828, 4.804, 21.926], [3.011, 5.976, 17.976], [3.067, 0.846, 23.108], [4.844, 8.124, 20.057], [3.056, 6.339, 21.73], [8.003, 4.138, 18.588], [4.744, 0.307, 21.105], [10.02, 1.004, 19.337], [6.751, 5.86, 18.057], [3.072, 1.904, 21.289], [6.578, 3.818, 22.423], [10.115, 3.524, 18.767], [1.307, -0.492, 22.954], [6.558, 6.338, 21.724], [4.818, 5.991, 23.667], [1.167, 3.109, 16.658], [1.313, 8.428, 24.255], [8.568, 0.347, 17.328], [8.298, -0.501, 19.218], [8.307, 8.431, 24.255], [2.951, 8.929, 18.533], [3.077, 3.816, 22.425], [1.318, 5.987, 23.673], [8.228, 2.965, 20.628], [8.333, 4.802, 21.926], [1.313, 2.856, 20.955], [6.652, 8.859, 18.459], [3.071, 0.921, 19.285], [6.567, 8.911, 22.394], [4.928, -0.524, 15.597], [10.164, 8.947, 18.615], [1.241, 4.606, 18.2], [10.146, 7.122, 19.734], [6.536, 1.835, 21.258], [3.064, 7.241, 23.535], [6.6, 0.717, 19.501], [8.423, 5.58, 19.985], [1.285, 0.364, 21.134], [10.071, 6.335, 21.728], [10.061, 8.905, 22.409], [3.09, 7.116, 19.724], [2.808, 8.872, 11.952], [2.188, 5.31, 13.251], [2.602, 8.149, 9.871], [10.297, 7.809, 12.334], [9.42, 1.315, 15.272], [1.614, 0.414, 14.096], [4.575, 9.561, 13.684], [3.146, 0.625, 15.483], [10.564, 6.279, 17.853], [6.487, 2.627, 15.657], [9.326, 9.041, 15.41], [1.236, 8.295, 16.462], [10.423, 3.568, 14.179], [7.271, 7.342, 15.99], [4.48, 6.864, 12.777]]}, "run_times": ["melt and quench of 2 cells with the learned potential PET-MAD, 64 runs (159 atoms): 2,078 to 5,082 s each on 4 vCPUs (AMD EPYC, Intel Xeon).", "r²SCAN relaxation, 126 runs (159 atoms): 127 to 819 s each on 16 vCPUs (AMD EPYC, Intel Xeon).", "HSE06 single point, 4 runs (159 atoms): 568 to 1,014 s each on 16 vCPUs (AMD EPYC, Intel Xeon)."]}